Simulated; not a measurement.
{"formula": "Sr2HfRuO6", "space_group": "Fm-3m", "property": "plasma frequency and Fermi velocity", "method": {"name": "r²SCAN", "program": "The DFT code and BoltzTraP2 26.3.1", "known_error": "In our tests on 28 metals, its plasma frequencies missed the measured ones by 13% in the median and were mostly too high, most of all in the magnets Fe and FeSn, at 1.7 and 2.6 times the measured."}, "notes": ["BoltzTraP2 interpolated the bands from 364 irreducible k-points. The sums over the Fermi surface are at 300 K, without spin–orbit coupling. The plasma frequency is Drude's, unscreened. All electrons are taken to have one mean free path λ, which isn't calculated. Correlations that make electrons heavier are left out.", "These are the figures of the magnetic order that is given, and can change much with that order.", "The remaining notes are on the crystal's structure and ground state.", "Without a U, r²SCAN can turn an insulating oxide or halide with moments into a metal.", "The magnetic orders were compared without spin–orbit coupling, which is strong on Ru, and can change which is lowest.", "r²SCAN can give a metal moments that are too large, or that the real one lacks, and can choose the wrong order."], "caution": "The crystal's structure or ground state is in some doubt; see the notes after the results.", "values": {"plasma_frequency_eV": 2.34, "rms_fermi_velocity_1e5_m_per_s": 3.31, "resistivity_times_mean_free_path_1e-16_ohm_m2": 30.7, "spin_polarisation_of_current_percent": -100}, "structure": {"cell": {"a": 8.035}, "sites": [["Sr", "8c", 0.25, 0.25, 0.25], ["Hf", "4a", 0, 0, 0], ["Ru", "4b", 0.5, 0.5, 0.5], ["O", "24e", 0.2546, 0, 0]], "relaxed_in": "r²SCAN", "starting_structure": "a calculated one from the Alexandria database"}, "ground_state": {"method": "r²SCAN", "program": "dft", "energy_above_hull_meV_per_atom": 16, "magnetic_order": "ferromagnetic"}, "notes_on_the_results": {"notes": ["The mean plasma frequency is 0.00 eV for the majority spin and 2.34 eV for the minority spin, which add in squares. In these sums the two spins have 0.00 and 0.25 states per eV and atom. With one relaxation time, the current's spin polarisation is 100%, in favour of the minority spin.", "The remaining notes are on the crystal's structure and ground state.", "The Ru ions lie on a symmetry axis and, by a rough count from the net moment, may have their d level partly filled. Uniform strains that split it led to no clearly lower state, but no run started from a Jahn–Teller distortion that alternates from ion to ion. So r²SCAN could have missed a gap that needs such a distortion, or an order of the orbitals or charges."]}, "run_times": {"this_property": ["r²SCAN single point with band energies, 7 runs (10 atoms, 1,024 k-points, spin-polarised): from 6 s (bands at 29 k-points) to 22 s (bands at 320 k-points) on 16 vCPUs (AMD EPYC), summing to 98 s.", "BoltzTraP2, band interpolation and Boltzmann transport, 4 runs (10 atoms, 3 bands): from 3 s (29 irreducible k-points) to 5 s (364 irreducible k-points) on 4 vCPUs (AMD EPYC), summing to 14 s.", "Together these used 27 vCPU-minutes."]}}